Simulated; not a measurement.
{"formula": "CuC2O2N2H10Cl2", "space_group": "P-1", "property": "a calculation that gave no result", "of": {"calculation": "magnetocrystalline anisotropy", "settings": {"functional": "r2SCAN", "self-consistent": false}}, "method": {"name": "magnetocrystalline anisotropy, for the crystal as relaxed in r²SCAN+rVV10", "program": "dft"}, "notes": ["The remaining notes are on the crystal's structure and ground state.", "Without a U, the gap in r²SCAN+rVV10 of a compound with moments on an open d shell can be several times too narrow.", "r²SCAN+rVV10 can choose the wrong magnetic order, or give one to a crystal that really has none."], "structure": {"cell": {"a": 3.737, "b": 5.561, "c": 8.627, "alpha": 99.93, "beta": 98.71, "gamma": 90.98}, "sites": [["N", "2i", 0.0082, 0.1938, 0.8265], ["H", "2i", 0.0156, 0.6238, 0.1314], ["H", "2i", 0.1035, 0.2311, 0.5422], ["H", "2i", 0.1828, 0.5333, 0.3853], ["H", "2i", 0.2594, 0.1741, 0.7922], ["H", "2i", 0.3655, 0.7871, 0.537], ["Cu", "1a", 0, 0, 0], ["C", "2i", 0.1669, 0.7284, 0.4301], ["O", "2i", 0.2524, 0.8676, 0.3142], ["Cl", "2i", 0.4593, 0.2768, 0.1359]], "relaxed_in": "r²SCAN+rVV10", "starting_structure": "a measured one from the Crystallography Open Database"}, "ground_state": {"method": "r²SCAN+rVV10", "program": "dft", "energy_above_hull_meV_per_atom": 370, "magnetic_order": "antiferromagnetic"}, "notes_on_the_results": {"notes": ["The anisotropy is not settled, since second variation couldn't be solved, and self-consistent runs alone aren't made for an order of so low a symmetry. The finest k-mesh has 36 points, with a smearing of 0.05 eV."]}, "run_times": {"this_calculation": ["r²SCAN single point with force-theorem magnetic anisotropy, stopped by an error (38 atoms, 36 k-points, spin-polarised): 44 s on 16 vCPUs (AMD EPYC).", "r²SCAN single point (38 atoms, 36 k-points, spin-polarised): 21 s on 16 vCPUs (AMD EPYC).", "pymatgen, Ewald sums of magnetic dipoles: 1 s on 4 vCPUs (AMD EPYC).", "Together these used 17 vCPU-minutes."]}}